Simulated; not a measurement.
{"material": "amorphous SiO₂/largely crystalline HfO₂ with an oxide layer of Mg, at 3.6×10¹⁴ cations/cm²", "family": "thinner and thicker dipole layers between amorphous silica and largely crystalline hafnia", "design": {"dopant": "Mg", "codopant": null, "share": 50, "cations": 4}, "added_cations_1e14_per_cm2": {"Mg": 3.63}, "method": "Learned potentials made this structure. NEP89 quenched the two films, and PET-MAD relaxed them, and then, with every mass set to 25 u, melted the middle of the stack at 5000 K, held it at 3200 K for 4.5 ps, cooled it to 1400 K in 9 ps and then to 100 K, and relaxed it. r²SCAN at 500 eV (PAW, Γ point, dipole correction) then relaxed it for up to 12 steps, towards 0.12 eV/Å. Atoms tagged 0 stayed where the potentials put them, and those tagged 2 moved as one body. The undoped stacks' and crystalline oxides' values were calculated beforehand in the DFT code, with the same PAW files. A threshold shift is the vacuum step of a blank, which is the same stack with a layer of HfO₂, less this stack's. The blank's layer has as many cations as this one. What HSE06 adds to the blank is taken from a blank with eight. No cell was tested for whether bonds still join the silica to the hafnia.", "check_against_measurements": "At this dose the method failed its check. With La, Al and Y, mean shifts from the blank were 0.165 V off, where predicting no shift gives 0.166, though the three came out in the measured order. From the stack with no layer, which wasn't the check's zero, they were 0.05 V off. The measured values were interpolated or scaled from other doses, and the other elements and quantities are unchecked at this one. Measured with Mg alone, in other stacks: −0.2 V (Ritzenthaler et al., ICICDT 2015) and −0.5 V (Sato et al., VLSI Symposium 2008), both at unknown doses.", "limits": "There is no silicon channel, gate metal or fixed charge, and the layer was put at the interface by hand. The potentials have no explicit long-range electrostatics. PET-MAD's energies favour large dipoles more than r²SCAN's do, so it probably exaggerates differences between layers. The slab's free faces can set its gap. The melt's height is fixed by an assumed volume for each oxide, which the added thickness mostly repeats.", "note": "This is one small glass. Its step scatters from glass to glass by 0.6 to 1.2 V, depending on the layer, so only the mean of many is a prediction. A state's shares are as the DFT code divides it among the atoms, and another division would give other shares.", "zero_of_the_shifts": "The blank only adds HfO₂ to HfO₂, which should shift nothing, yet its vacuum step lies 0.21 ± 0.05 V from that of the stack with no layer, for an unknown cause. So the zero of these shifts is unsure by about that much, and those from the blank were mostly more negative than the measured ones.", "threshold_shift_of_all_cells_V": {"mean": -0.235, "standard_error": 0.078, "cells": 127, "mean_from_the_stack_with_no_layer": -0.021}, "r2SCAN": {"vacuum_step_hafnia_less_silica_eV": 0.591, "slab_gap_eV": 1.797, "highest_filled_state_shares": {"Si": 0.0, "O": 0.94, "Hf": 0.04, "Mg": 0.01}, "lowest_empty_state_shares": {"Si": 0.53, "O": 0.45, "Hf": 0.0, "Mg": 0.02}, "threshold_shift_V": -1.851, "largest_force_left_eV_per_angstrom": 0.098, "dopants": {"Mg": {"effective_coordination_number": 3.6, "oxygen_bond_angstrom": 1.99, "share_of_its_oxygens_on_Si": 0.69, "share_of_its_oxygens_on_Hf": 0.62}}, "Si_O_Si_bridges": 40, "oxygens_on_one_Si": 15, "O_O_bonds": 0}, "structure_from_the_learned_potentials": {"cell_angstrom": [10.5, 10.5, 27.0], "elements": "Si O Si O O O O O O Si O O O O Si Si O Si O Si O O O O Si O Si Si O O Si O O Si Si Si O O O Si O Si O O O Si Si Si Si O O O O O O O O O O O Si Si O O Si O O Si O O O O O O O Hf Hf O O Hf O O O Hf O O Hf O Hf O O Hf O Hf O O Hf Hf O O Hf O O Hf O O O O Hf Hf Hf O O O O O Hf O Hf O O O O O O O O Hf Hf O O O Hf Hf Hf O O O O O O Hf Hf O Mg O O Mg Mg O O Mg", "tags": "00010100001101010001111001111001111101100101001000011001000111011110001111212111112121212121211111221211212122221112212222211211122122121222122211111111", "positions_angstrom": [[9.522, 5.212, 6.251], [1.116, 10.161, 7.462], [8.882, 2.516, 6.244], [2.419, 9.177, 11.862], [2.77, 6.05, 5.418], [8.538, 2.836, 12.258], [8.828, 3.955, 5.467], [6.67, 3.954, 8.817], [2.35, 8.626, 5.536], [1.227, 9.735, 5.872], [8.369, 1.013, 18.133], [8.167, 10.14, 15.673], [7.623, 1.512, 5.977], [4.068, 8.224, 9.919], [9.323, 7.994, 6.191], [3.382, 4.478, 9.014], [2.025, 3.406, 5.156], [4.542, 7.228, 8.702], [2.175, 1.933, 7.207], [6.368, 2.668, 14.873], [8.944, 1.161, 10.164], [2.16, 0.906, 9.808], [6.397, 4.213, 15.408], [5.944, 7.46, 7.883], [6.15, 8.318, 6.503], [7.096, 8.346, 12.694], [8.657, 10.189, 17.16], [10.408, 7.946, 9.24], [5.322, 2.274, 13.746], [8.635, 5.38, 7.619], [1.447, 2.0, 5.75], [6.974, 9.91, 10.519], [6.606, 2.266, 10.586], [8.557, 1.661, 13.358], [0.322, 5.283, 13.752], [1.126, 5.656, 10.785], [1.71, 0.561, 5.029], [4.239, 3.128, 9.414], [10.028, 1.105, 13.508], [3.375, 7.465, 5.987], [9.518, 6.581, 5.408], [8.235, 2.517, 10.749], [7.717, 8.217, 6.083], [4.394, 5.723, 9.277], [3.365, 7.484, 7.612], [2.111, 4.739, 6.132], [2.571, 8.186, 10.61], [8.258, 4.146, 8.594], [6.875, 0.624, 7.143], [3.033, 4.495, 7.428], [9.944, 7.774, 7.697], [7.681, 0.351, 12.901], [0.47, 5.064, 12.114], [5.924, 9.937, 6.595], [8.842, 2.826, 7.842], [9.371, 9.031, 9.852], [4.935, 7.755, 5.532], [0.576, 4.932, 6.631], [10.242, 9.147, 5.502], [1.433, 8.474, 9.473], [8.298, 10.236, 9.647], [5.798, 2.686, 9.249], [5.98, 1.523, 8.136], [10.457, 6.459, 9.942], [6.617, 9.783, 12.174], [8.835, 3.9, 10.071], [5.074, 10.292, 12.474], [1.67, 0.915, 8.359], [10.326, 1.927, 5.872], [8.086, 10.448, 7.988], [1.984, 4.584, 9.862], [2.263, 6.726, 11.257], [7.953, 2.399, 14.64], [0.332, 1.708, 16.126], [1.462, 4.638, 21.967], [1.541, 10.488, 16.505], [8.467, 6.083, 20.437], [1.058, 4.033, 14.479], [6.658, 6.496, 16.303], [10.299, 7.816, 17.842], [10.142, 8.312, 13.008], [3.411, 3.89, 16.167], [6.71, 2.247, 19.961], [10.308, 2.751, 17.703], [1.455, 2.194, 21.904], [5.139, 3.682, 17.983], [3.211, 3.49, 21.543], [1.798, 8.779, 17.545], [6.712, 3.497, 21.547], [1.625, 1.106, 18.316], [4.965, 9.889, 21.963], [1.755, 5.039, 16.382], [10.209, 7.49, 19.946], [3.382, 7.68, 17.858], [8.225, 3.548, 17.515], [1.408, 6.362, 18.15], [6.61, 7.701, 17.888], [3.354, 2.397, 17.783], [6.715, 10.217, 20.15], [8.468, 9.895, 21.961], [6.614, 2.287, 17.864], [3.215, 4.961, 20.151], [4.989, 8.781, 17.598], [5.004, 5.126, 16.597], [10.212, 10.216, 20.14], [1.314, 6.481, 14.354], [3.21, 2.24, 19.955], [0.606, 9.625, 14.961], [4.965, 0.832, 20.441], [10.215, 8.744, 21.529], [1.463, 0.828, 20.428], [10.204, 2.244, 19.95], [3.15, 1.22, 16.104], [1.661, 3.639, 17.936], [8.46, 6.287, 18.299], [8.463, 2.202, 21.913], [4.965, 6.08, 20.44], [10.29, 4.505, 16.643], [3.216, 8.742, 21.533], [6.725, 7.495, 19.955], [3.218, 7.488, 19.951], [3.217, 10.213, 20.143], [4.959, 4.641, 21.971], [8.192, 8.895, 18.054], [9.66, 7.065, 16.201], [1.464, 7.447, 21.899], [5.945, 1.649, 16.082], [4.131, 0.66, 14.362], [8.494, 5.389, 16.382], [8.475, 7.451, 21.912], [6.714, 4.968, 20.158], [3.396, 6.419, 16.293], [8.463, 0.836, 20.435], [1.464, 6.075, 20.433], [1.531, 8.424, 13.735], [4.958, 2.198, 21.917], [9.232, 5.548, 14.075], [4.97, 7.448, 21.91], [8.464, 4.645, 21.968], [10.214, 4.962, 20.147], [5.009, 6.28, 18.358], [6.72, 8.745, 21.539], [10.21, 3.491, 21.539], [1.466, 9.889, 21.954], [3.16, 0.476, 11.59], [2.668, 1.321, 13.266], [4.932, 1.147, 18.414], [1.037, 2.091, 14.223], [8.572, 7.188, 13.103], [10.224, 9.854, 17.381], [3.11, 9.414, 14.741], [9.345, 9.792, 14.144]]}, "structure_after_r2SCAN": {"cell_angstrom": [10.5, 10.5, 27.0], "elements": "Si O Si O O O O O O Si O O O O Si Si O Si O Si O O O O Si O Si Si O O Si O O Si Si Si O O O Si O Si O O O Si Si Si Si O O O O O O O O O O O Si Si O O Si O O Si O O O O O O O Hf Hf O O Hf O O O Hf O O Hf O Hf O O Hf O Hf O O Hf Hf O O Hf O O Hf O O O O Hf Hf Hf O O O O O Hf O Hf O O O O O O O O Hf Hf O O O Hf Hf Hf O O O O O O Hf Hf O Mg O O Mg Mg O O Mg", "tags": "00010100001101010001111001111001111101100101001000011001000111011110001111212111112121212121211111221211212122221112212222211211122122121222122211111111", "positions_angstrom": [[9.522, 5.212, 6.251], [1.116, 10.161, 7.462], [8.882, 2.516, 6.244], [2.507, 9.194, 11.815], [2.77, 6.05, 5.418], [8.628, 2.762, 12.254], [8.828, 3.955, 5.467], [6.67, 3.954, 8.817], [2.35, 8.626, 5.536], [1.227, 9.735, 5.872], [8.704, 0.75, 18.146], [8.528, 9.931, 15.65], [7.623, 1.512, 5.977], [4.109, 8.244, 9.895], [9.323, 7.994, 6.191], [3.401, 4.471, 9.011], [2.025, 3.406, 5.156], [4.542, 7.228, 8.702], [2.175, 1.933, 7.207], [6.662, 2.424, 14.909], [8.974, 1.172, 10.115], [2.192, 0.904, 9.797], [6.656, 3.962, 15.434], [5.944, 7.46, 7.883], [6.15, 8.318, 6.503], [7.301, 8.221, 12.657], [8.974, 9.934, 17.153], [10.452, 7.931, 9.239], [5.642, 2.041, 13.756], [8.635, 5.38, 7.619], [1.447, 2.0, 5.75], [7.058, 9.849, 10.501], [6.63, 2.258, 10.591], [8.788, 1.545, 13.304], [0.564, 5.186, 13.787], [1.182, 5.646, 10.799], [1.71, 0.561, 5.029], [4.258, 3.125, 9.403], [10.284, 1.044, 13.398], [3.375, 7.465, 5.987], [9.518, 6.581, 5.408], [8.262, 2.502, 10.752], [7.717, 8.217, 6.083], [4.408, 5.721, 9.261], [3.365, 7.484, 7.612], [2.111, 4.739, 6.132], [2.61, 8.196, 10.579], [8.258, 4.146, 8.594], [6.875, 0.624, 7.143], [3.033, 4.495, 7.428], [9.944, 7.774, 7.697], [7.928, 0.224, 12.843], [0.602, 4.993, 12.126], [5.924, 9.937, 6.595], [8.842, 2.826, 7.842], [9.465, 9.062, 9.827], [4.935, 7.755, 5.532], [0.576, 4.932, 6.631], [10.242, 9.147, 5.502], [1.482, 8.457, 9.431], [8.356, 10.23, 9.633], [5.818, 2.681, 9.26], [5.98, 1.523, 8.136], [10.511, 6.445, 9.941], [6.814, 9.664, 12.173], [8.831, 3.9, 10.071], [5.279, 10.16, 12.474], [1.67, 0.915, 8.359], [10.326, 1.927, 5.872], [8.086, 10.448, 7.988], [2.01, 4.58, 9.847], [2.318, 6.738, 11.225], [8.252, 2.194, 14.658], [0.645, 1.504, 16.161], [1.787, 4.357, 22.013], [1.825, 10.267, 16.55], [8.792, 5.802, 20.483], [1.306, 3.922, 14.49], [6.983, 6.231, 16.352], [10.639, 7.564, 17.902], [10.361, 8.185, 13.02], [3.69, 3.606, 16.228], [7.035, 1.966, 20.007], [10.601, 2.482, 17.772], [1.78, 1.913, 21.95], [5.449, 3.407, 18.015], [3.536, 3.209, 21.59], [2.119, 8.498, 17.478], [7.037, 3.216, 21.594], [1.922, 0.838, 18.358], [5.29, 9.607, 22.01], [2.041, 4.763, 16.48], [10.534, 7.209, 19.992], [3.683, 7.4, 17.906], [8.505, 3.297, 17.556], [1.742, 6.098, 18.223], [6.91, 7.425, 17.943], [3.669, 2.127, 17.843], [7.04, 9.936, 20.196], [8.793, 9.614, 22.008], [6.919, 2.011, 17.909], [3.54, 4.68, 20.198], [5.289, 8.489, 17.614], [5.292, 4.859, 16.635], [10.537, 9.935, 20.186], [1.592, 6.38, 14.27], [3.535, 1.959, 20.002], [0.942, 9.57, 14.895], [5.29, 0.55, 20.488], [10.54, 8.463, 21.576], [1.788, 0.547, 20.475], [10.529, 1.963, 19.996], [3.482, 0.922, 16.183], [1.964, 3.376, 18.017], [8.782, 6.035, 18.34], [8.788, 1.921, 21.959], [5.29, 5.798, 20.486], [10.591, 4.214, 16.722], [3.542, 8.461, 21.58], [7.05, 7.214, 20.001], [3.544, 7.207, 19.997], [3.542, 9.932, 20.189], [5.284, 4.359, 22.018], [8.477, 8.638, 18.012], [10.081, 6.768, 16.276], [1.79, 7.166, 21.945], [6.265, 1.387, 16.105], [4.411, 0.463, 14.403], [8.812, 5.137, 16.452], [8.8, 7.17, 21.958], [7.039, 4.686, 20.204], [3.68, 6.14, 16.339], [8.788, 0.554, 20.481], [1.789, 5.793, 20.479], [1.8, 8.307, 13.69], [5.283, 1.916, 21.963], [9.478, 5.414, 14.153], [5.295, 7.167, 21.956], [8.789, 4.364, 22.014], [10.539, 4.68, 20.194], [5.315, 6.002, 18.394], [7.045, 8.464, 21.586], [10.536, 3.21, 21.586], [1.791, 9.607, 22.0], [3.346, 0.437, 11.657], [2.936, 1.218, 13.37], [5.252, 0.877, 18.455], [1.277, 1.956, 14.27], [8.778, 7.09, 13.211], [10.537, 9.591, 17.394], [3.456, 9.172, 14.594], [9.682, 9.723, 14.097]]}, "run_times": ["melt and quench of 2 cells with the learned potential PET-MAD, 64 runs (152 atoms): 2,771 to 5,399 s each on 4 vCPUs (AMD EPYC, Intel Xeon).", "r²SCAN relaxation, 128 runs (152 atoms): 72 to 537 s each on 16 vCPUs (AMD EPYC, Intel Xeon).", "HSE06 single point, 4 runs (152 atoms): 340 to 747 s each on 16 vCPUs (AMD EPYC, Intel Xeon)."]}